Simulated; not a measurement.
{"formula": "Ca(OH)Cl", "space_group": "P6_3mc", "property": "point defect", "of": {"defect": "N on O's site"}, "method": {"name": "HSE06 supercell at one k-point, with the atoms held where r²SCAN left them after a search in PBEsol, and corrected for its size", "program": "VASP 6.6.1, with our DFT code for the band gap and the permittivities, and pydefect 0.10.1 for the correction"}, "notes": ["Charges from +3 to −1 were calculated, in a supercell of 56 atoms whose images lie 10.2 Å apart. There, at one mean-value k-point, away from Γ, VASP relaxed 16 defect structures with PBEsol, and then, with r²SCAN, the best at each charge that the defect held. A relaxation stops, often at its first step in the second functional, once it is predicted to gain under 4 meV more in the first or 8 meV in the second, and that gain is counted. One that runs out of steps may have up to 50 meV left. The size correction (after Kumagai and Oba) uses a static permittivity of 6.2 to 7.0 by axis.", "The remaining notes are on the crystal's structure and ground state.", "The gap in r²SCAN is typically 20 to 30% too narrow, by our tests."], "caution": "Some of these results are doubtful; see the notes after them.", "values": {"host_band_gap_eV": 6.89, "stable_charges": [3, 2, 1, 0, -1], "transition_levels": [{"charges": "+3/+2", "above_valence_band_eV": 0.57, "below_conduction_band_eV": 6.32}, {"charges": "+2/+1", "above_valence_band_eV": 1.2, "below_conduction_band_eV": 5.7}, {"charges": "+1/0", "above_valence_band_eV": 2.24, "below_conduction_band_eV": 4.66}, {"charges": "0/-1", "above_valence_band_eV": 3.58, "below_conduction_band_eV": 3.31}]}, "structure": {"cell": {"a": 3.866, "c": 9.81}, "sites": [["Ca", "2b", "1/3", "2/3", 0], ["O", "2a", 0, 0, 0.0667], ["H", "2a", 0, 0, 0.1652], ["Cl", "2b", "1/3", "2/3", 0.3164]], "relaxed_in": "r²SCAN", "starting_structure": "a calculated one from the Materials Project"}, "ground_state": {"method": "r²SCAN", "program": "our DFT code", "energy_above_hull_meV_per_atom": 0, "magnetic_order": "none"}, "notes_on_the_results": {"notes": ["VASP then ran HSE06 on five of the defect's structures and on the perfect cell, with the atoms held. Those are the states that were stable in r²SCAN or might become so, and the hybrid hasn't tested any other charge. The valence-band top is the perfect cell's highest level, moved by r²SCAN's step from its k-point to the true top, and the gap of 6.9 eV is HSE06's by our DFT code.", "As the Fermi level rises through the gap, the defect's charge goes from +3 to +2, then +1, then 0, then −1. (+3/+2) lies 0.57 eV above the valence-band top and 6.32 eV below the conduction-band bottom. (+2/+1) lies 1.20 eV above the valence-band top and 5.70 eV below the conduction-band bottom. (+1/0) lies 2.24 eV above the valence-band top and 4.66 eV below the conduction-band bottom. (0/−1) lies 3.58 eV above the valence-band top and 3.31 eV below the conduction-band bottom.", "Counting from the valence-band top, the study from r²SCAN's energies, in the same gap, has (+3/+2) at 0.36 eV; (+2/+1) at 1.14 eV; (+1/0) at 1.97 eV; (0/−1) at 3.54 eV.", "At a charge of −1, it has 1 H at 1.03 Å, where O had 1 H at 0.97 Å. At a charge of 0, with one unpaired electron and 89% of the atoms' spin on one N, it has 1 H at 1.03 Å, where O had 1 H at 0.97 Å. At a charge of +1, it has 1 H at 1.03 Å, where O had 1 H at 0.97 Å, and lies 0.5 Å off the site, and one Cl atom has moved 1.1 Å towards the defect's site. At a charge of +2, with one unpaired electron and 80% of the atoms' spin on one N, it has 1 H at 1.04 Å, where O had 1 H at 0.97 Å, and lies 1.4 Å off the site. At a charge of +3, it has 1 H at 1.05 Å, where O had 1 H at 0.97 Å, and lies 2.3 Å off the site, and one H atom has moved 2.0 Å away from the defect's site.", "At a charge of +3, HSE06 leaves a force of 0.8 eV/Å, net of any in the perfect cell, on an atom, so that state might gain up to some tenths of an eV by relaxing.", "At a charge of +3 it has moved so far that it is really an interstitial beside a vacancy. Only the nearest neighbours are listed, so longer bonds may be left out.", "In the study in r²SCAN, the last hole at a charge of +3 is bound hardly more deeply, if at all, than one that traps itself in the perfect crystal, which gains 0.86 eV with its self-interaction avoided. So it may belong or pass to the host, and that charge may not be stable. HSE06 often makes so wide a gap too narrow, by a few tenths of an eV or, in the widest, by over 2 eV, so levels may lie further from one edge or both than is given, and one just inside the true gap may be missed."], "on_the_method": {"known_error": "Only two deep acceptors' levels were checked, which were 0.06 and 0.13 eV deeper than measured."}}, "run_times": {"this_property": ["Our DFT code, r²SCAN single point (8 atoms, 108 k-points): 7 s on 4 vCPUs (Intel Xeon).", "Our DFT code, HSE06 single point with band energies (8 atoms, 50 k-points, bands at 1 k-point): 7 s on 16 vCPUs (AMD EPYC).", "Our DFT code, r²SCAN single point with band energies (8 atoms, 192 k-points, bands at 4 k-points): 8 s on 4 vCPUs (Intel Xeon).", "Our DFT code, r²SCAN DFPT Γ-point phonons, permittivity and Born charges with their ground state (8 atoms, 108 k-points, further k-points of its own for the field's response): 23 s on 4 vCPUs (AMD EPYC).", "pydefect, finite-size charge corrections, 21 runs: 1 to 4 s each on 4 vCPUs, summing to 41 s.", "Its runs, timed or not, include those on the perfect crystal, and the semilocal search for the defect's structures."]}}